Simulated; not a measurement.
{"step": "Ir(CH2CHCH2)(CO)* → Ir(CH2CHCH2)* + CO*", "face": "Ir(100)", "about": "Part of a network of reactions for the thermal atomic layer deposition of Ir on itself. The slab was cut from the crystal at rev-vdW-DF2's lattice (a = 3.859 Å), and is 7.7 Å thick, with its lowest 60% of atoms held. In rev-vdW-DF2 its surface energy is 22% above that of the lowest face that was tried, (111). In rev-vdW-DF2's tests of this slab with Cl, CO and an adatom, a finer k-mesh than the energies' moved an energy of adsorption by up to 0.009 eV (0.5%), a wider cell (where the site was the same) by 0.02 eV (0.9%), and more held layers by 0.06 eV (3.3%), where the percentages are of those energies' mean size. This face is as it was cut. A real clean Ir(100) takes on a denser, nearly hexagonal top layer, which many adsorbates undo, and which wasn't calculated.", "method": "Plane-wave PAW DFT in our DFT code. rev-vdW-DF2 made the structures and vibrations, from starts that learned potentials proposed, and r²SCAN+rVV10, optB88-vdW and RPBE are single points on those structures. optB88-vdW is close kin to rev-vdW-DF2, so their agreement shows little, and RPBE has no dispersion, so it binds large fragments too weakly. A star marks what is adsorbed. Each fragment is alone in its cell on a clean face, where a film that grows is crowded and rough. Energies are electronic, with no zero-point energy unless they say so. The slab is Ir80, with its lowest 48 atoms held, in a cell of 1.19 nm² by 25 Å, with a dipole correction. Its k-mesh is 2×2 shifted for structures and 3×3 shifted for energies, which are extrapolated from a Gaussian smearing of 0.2 eV. Each energy had a search for lower electronic states. rev-vdW-DF2's also tested for a magnet, and the other methods have spin only where it found one. Wavenumbers are with the slab held still, so by the reduced mass the stretch of a bond to one of its atoms is too low, by up to about half where that atom is much the lighter. Reactants and products are each at their lowest found, and apart, from runs that aren't among those timed here. Atoms count as bonded within 1.22 times the sum of their covalent radii plus 0.1 Å, and hollows of different stacking aren't told apart.", "search": "The learned potential PET-MAD began 18 scans and 40 guesses with the bonds half made, and refined the lowest, which it also tried at 24 other places. Another learned potential climbed from 32 copies of the lowest tops. DFT tried 4 of the lowest paths, and a lower one may exist. Moves between sites and conformers are taken to be faster than the step. One calculator jumped between all these structures, which is the likely cause of any warning on its trajectory's energy.", "known_errors": ["Against 15 barriers of small molecules on Ru, Rh, Ir and NiAl, derived from measurements (three are those of functionals that match molecular beams, one of them RPBE), the mean absolute error was 0.41 eV (46% of the mean size) in rev-vdW-DF2, 0.50 (55%) in r²SCAN+rVV10, 0.35 (39%) in optB88-vdW and 0.16 (18%) in RPBE. On average rev-vdW-DF2 put the 7 from the gas 0.56 eV (77%) too low, the 5 splittings on the surface 0.29 eV (31%) too low and the 3 recombinations 0.28 eV (22%) too high. In rev-vdW-DF2, 29 differences between them of over 0.2 eV (0.87 on average) were 58% off, and 86% had the right sign. So rev-vdW-DF2 missed our pass mark (0.2 eV and 25%, with differences under 50% off and 85% right in sign). RPBE met it. Trends between faces are barely tested. No measured case had a halogen, a precursor or a large ligand, or was on Mo or a silicide.", "In all 26 whole reactions that were checked against tabulated enthalpies (of metal halides, carbonyls and RuO₄), all four methods put the way from the gaseous precursor to the film too far uphill, by a mean 1.6 to 1.9 eV a molecule (47% to 57% of the mean size). Their spread doesn't show this error, and how it's shared among the steps is unknown.", "A random 162 steps were searched again on PET-MAD alone, about three times as hard and from another seed. In rev-vdW-DF2 its top was over 0.1 eV lower (about 14% of a typical barrier) in 24, and that much higher in 11. Only 10 of the lower ones were converged saddles that lead to the products, and those were at most 0.5 eV lower.", "As a test of the program alone, VASP made r²SCAN+rVV10 single points on the same structures for 1099 steps of smaller fragments without spin. Its barriers differed from our DFT code's by a mean 0.004 eV (0.6% of their mean size), and by at most 0.03."], "outcome": "The top is a saddle that was converged on DFT's forces, with a negative curvature along its mode. DFT relaxations from its two sides gave the structures before and after it. Those could stop at 0.05 eV/Å, so either may be a shelf and no true minimum.", "top_above_the_reactants_eV": {"rev-vdW-DF2": 0.31, "r²SCAN+rVV10": 0.32, "optB88-vdW": 0.22, "RPBE": 0.01, "range": "0.31 eV, 144% of their mean size (0.10 eV without RPBE)"}, "reaction_energy_eV": {"rev-vdW-DF2": -0.06, "r²SCAN+rVV10": -0.08, "optB88-vdW": -0.13, "RPBE": -0.16, "range": "0.10 eV, 93% of their mean size (0.07 eV without RPBE)", "signs": "agree"}, "rates": {"about": "By transition-state theory, at kT/h over the highest in free energy of the top and the two sides, with no tunnelling, diffusion or count of equivalent paths. Where two fragments meet, a constant is per site, and is to be multiplied by both coverages. The adsorbate's atoms vibrate harmonically on a rigid slab, with imaginary modes and those under 50 cm⁻¹ raised to that, which understates the entropy of what is loosely bound.", "°C": [200, 300, 400], "forward": {"rev-vdW-DF2_zero_point_change_to_the_top_eV": 0.05, "rev-vdW-DF2_prefactor_over_the_top_at_300_°C_per_s": "2.6e+13", "log10_rate_constant_per_s": {"rev-vdW-DF2": [9.6, 10.3, 10.8], "r²SCAN+rVV10": [9.5, 10.2, 10.7], "optB88-vdW": [10.5, 11.0, 11.4], "RPBE": [12.7, 12.9, 13.0], "range": [3.2, 2.7, 2.3], "range_without_RPBE": [1.0, 0.8, 0.7]}}, "backward": {"rev-vdW-DF2_zero_point_change_to_the_top_eV": 0.03, "rev-vdW-DF2_prefactor_over_the_top_at_300_°C_per_s": "9.4e+12", "log10_rate_constant_per_s": {"rev-vdW-DF2": [8.7, 9.5, 10.0], "r²SCAN+rVV10": [8.4, 9.2, 9.8], "optB88-vdW": [8.9, 9.6, 10.1], "RPBE": [10.8, 11.2, 11.5], "range": [2.4, 2.0, 1.7], "range_without_RPBE": [0.5, 0.4, 0.3]}}}, "in_rev-vdW-DF2": {"apart": {"Ir(CH2CHCH2)(CO)*": "Ir to 4 Ir; C to 1 Ir (×3)", "Ir(CH2CHCH2)*": "Ir to 4 Ir; C to 1 Ir (×2)", "CO*": "C to 1 Ir"}, "along_the_path": {"before": {"eV_against_the_top_on_the_structures_mesh": -0.11, "parting_Ir1–C10_Å": 2.07, "bonded": "Ir to 4 Ir; C to 1 Ir"}, "top": {"eV_against_the_top_on_the_structures_mesh": 0.0, "parting_Ir1–C10_Å": 2.53, "bonded": "Ir to 4 Ir; C to 1 Ir"}, "after": {"eV_against_the_top_on_the_structures_mesh": -0.03, "parting_Ir1–C10_Å": 2.96, "bonded": "Ir to 4 Ir; C to 1 Ir"}}, "at_the_top": {"bonds_to_the_slab_Å": {"Ir1–Ir(s)": [2.61, 2.62, 2.68, 2.7], "C10–Ir(s)": [1.87]}, "own_bonds_Å": {"Ir1–C2": 2.15, "Ir1–C5": 2.15, "C2–C5": 1.43, "Ir1–C7": 2.17, "C5–C7": 1.43, "C10–O11": 1.17}, "bader_charge_e": 0.02, "bader_charges_e": {"Ir1": 0.22, "C2": -0.11, "C5": -0.06, "C7": -0.11, "C10": 0.89, "O11": -1.1}, "work_function_eV": {"clean": 5.81, "with_it": 5.16}, "d_band_centre_of_the_bonded_atoms_when_clean_eV": -2.02, "largest_move_of_a_slab_atom_Å": 0.23, "wavenumbers_cm-1": "99i 43 54 66 90 97 124 145 289 359 378 394 401 481 534 726 760 894 925 932 957 996 1171 1196 1370 1443 1455 1923 2989 3014 3057 3099 3108", "structure_Å": "Ir1 0.00 0.00 1.86; C2 -1.42 -0.76 3.29; H3 -1.58 0.11 3.94; H4 -2.33 -1.26 2.94; C5 -0.20 -1.50 3.38; H6 -0.16 -2.53 3.02; C7 0.98 -0.76 3.64; H8 1.95 -1.24 3.53; H9 0.95 0.08 4.34; C10 1.68 1.88 2.04; O11 1.92 2.25 3.13; Ir(s) -1.35 -1.26 0.01; Ir(s) -1.32 1.48 0.06; Ir(s) 1.42 -1.26 0.05; Ir(s) 1.47 1.56 0.22"}}, "run_times": ["a search for a fragment's poses with the learned potential PET-MAD (91 atoms): 1,181 s on 16 vCPUs (AMD EPYC).", "a search for a step's saddles with the learned potential PET-MAD (91 atoms): 1,598 s on 16 vCPUs (AMD EPYC).", "rev-vdW-DF2 search for a saddle and its ends in our DFT code, with the learned potential PET-MAD choosing the steps, 2 runs (91 atoms): 888 to 1,118 s each on 16 vCPUs (AMD EPYC, Intel Xeon).", "rev-vdW-DF2 relaxation of a slab in our DFT code (80 atoms): 58 s on 16 vCPUs (Intel Xeon).", "rev-vdW-DF2 single point on a slab in our DFT code, with a search for lower electronic states, 3 runs (80 to 91 atoms): 29 to 1,101 s each on 16 vCPUs (AMD EPYC, Intel Xeon).", "r²SCAN+rVV10 single point on a slab in our DFT code, with a search for lower electronic states, 2 runs (80 to 91 atoms): 193 to 260 s each on 16 vCPUs (AMD EPYC).", "optB88-vdW single point on a slab in our DFT code, with a search for lower electronic states, 2 runs (80 to 91 atoms): 49 to 116 s each on 16 vCPUs (AMD EPYC, Intel Xeon).", "RPBE single point on a slab in our DFT code, with a search for lower electronic states, 2 runs (80 to 91 atoms): 56 to 158 s each on 16 vCPUs (AMD EPYC, Intel Xeon).", "searches for saddles and their ends with a learned potential, and not DFT (91 atoms): 22 s on one shared H100.", "rev-vdW-DF2 force constants of an adsorbate by finite differences in our DFT code, 2 runs (91 atoms): 677 to 806 s each on 16 vCPUs (AMD EPYC)."]}